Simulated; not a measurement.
{"formula": "CePt2AlSi", "space_group": "P4/nmm", "property": "plasma frequency and Fermi velocity", "method": {"name": "r²SCAN", "program": "The DFT code and BoltzTraP2 26.3.1", "known_error": "In our tests on 28 metals, its plasma frequencies missed the measured ones by 13% in the median and were mostly too high, most of all in the magnets Fe and FeSn, at 1.7 and 2.6 times the measured."}, "notes": ["BoltzTraP2 interpolated the bands from 9405 irreducible k-points. The sums over the Fermi surface are at 300 K, without spin–orbit coupling, averaged over magnetic domains. The plasma frequency is Drude's, unscreened. All electrons are taken to have one mean free path λ, which isn't calculated. Correlations that make electrons heavier are left out.", "These are the figures of the magnetic order that is given, and can change much with that order.", "Where Ce's 4f states lie at the Fermi level, their correlation can make the real velocity and plasma frequency far lower.", "The remaining notes are on the crystal's structure and ground state.", "r²SCAN leaves the 4f electron of trivalent Ce at the Fermi level, which can make an insulator a metal. A partly filled 4f shell has several states in r²SCAN, and a calculation can end in one that is up to 0.1 eV per atom above the lowest.", "r²SCAN can give a metal moments that are too large, or that the real one lacks, and can choose the wrong order."], "values": {"plasma_frequency_eV": 3.54, "rms_fermi_velocity_1e5_m_per_s": 3.69, "resistivity_times_mean_free_path_1e-16_ohm_m2": 15.7, "lowest_plasma_frequency_eV": 2.56, "highest_plasma_frequency_eV": 3.94, "resistivity_times_mean_free_path_along_best_axis_1e-16_ohm_m2": 12.8, "resistivity_times_mean_free_path_along_worst_axis_1e-16_ohm_m2": 28.7}, "structure": {"origin_choice": 2, "cell": {"a": 4.254, "c": 10.161}, "sites": [["Ce", "2c", 0.25, 0.25, 0.2476], ["Pt", "2a", 0.75, 0.25, 0], ["Pt", "2c", 0.25, 0.25, 0.6391], ["Al", "2b", 0.75, 0.25, 0.5], ["Si", "2c", 0.25, 0.25, 0.8737]], "relaxed_in": "r²SCAN", "starting_structure": "a calculated one from the Open Quantum Materials Database"}, "ground_state": {"method": "r²SCAN", "program": "dft", "energy_above_hull_meV_per_atom": 0, "magnetic_order": "antiferromagnetic"}, "notes_on_the_results": {"notes": ["The plasma frequency is 3.94 eV in the ab plane and 2.56 along c, with a root mean square of 3.54. On their own k-mesh, these sums have 0.65 states per eV and atom at the Fermi level.", "The resistivity times λ is 12.8 × 10⁻¹⁶ Ω m² in the ab plane and 28.7 along c, with a harmonic mean of 15.7."]}, "run_times": {"this_property": ["r²SCAN single point with band energies, 50 runs (20 atoms, 256 k-points, spin-polarised): from 32 s (bands at 59 k-points) to 3.5 min (bands at 331 k-points) on 16 vCPUs, summing to 1.9 h.", "BoltzTraP2, band interpolation and Boltzmann transport, 4 runs (20 atoms): from 4 s (32 bands, 169 irreducible k-points) to 10 s (34 bands, 1,150 irreducible k-points) on 4 vCPUs (AMD EPYC), summing to 28 s.", "BoltzTraP2, band interpolation and Boltzmann transport, 2 runs (20 atoms, 34 bands): 42 s (3,312 irreducible k-points) and 4.7 min (9,405 irreducible k-points) on 32 vCPUs.", "Together these used 33 vCPU-hours."]}}